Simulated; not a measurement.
{"formula": "K3OBr", "space_group": "Pm-3m", "property": "band gap under pressure", "method": {"name": "r²SCAN+rVV10, from cells of slightly less and more volume with the shape and atoms relaxed, at 0 K", "program": "dft", "known_error": "In our tests of r²SCAN on nine mostly stiff crystals without moments, the gap's dE/d ln V was on average 1.0 eV from the measured one and its dE/dP 7 meV per GPa, though a soft crystal's error per GPa can be many times that."}, "notes": ["The remaining notes are on the crystal's structure and ground state.", "The gap in r²SCAN+rVV10 is typically 20 to 30% too narrow, by our tests."], "values": {"gap_slope_with_pressure_meV_per_GPa": 61.8, "gap_slope_with_log_volume_eV": -1.5, "least_direct_gap_slope_with_log_volume_eV": -1.5, "hydrostatic_bulk_modulus_GPa": 24.3}, "structure": {"cell": {"a": 5.149}, "sites": [["K", "3c", 0, 0.5, 0.5], ["O", "1b", 0.5, 0.5, 0.5], ["Br", "1a", 0, 0, 0]], "relaxed_in": "r²SCAN+rVV10", "starting_structure": "a calculated one from the Materials Project"}, "ground_state": {"method": "r²SCAN+rVV10", "program": "dft", "energy_above_hull_meV_per_atom": 3, "band_gap_eV": 1.32, "magnetic_order": "none"}, "notes_on_the_results": {"notes": ["With 2% less and more volume (steps of 0.02 in ln V), and the shape and atoms relaxed, the pressure changes by +0.51 and −0.46 GPa, which is a bulk modulus of 24.3 GPa.", "The r²SCAN+rVV10 gap changes by +30 meV when squeezed and by −30 meV when stretched, so dE/d ln V is −1.50 eV and dE/dP is 61.8 meV per GPa.", "The gap stays direct, so the least direct gap has nearly the same slope."]}, "run_times": {"this_property": ["r²SCAN+rVV10 relaxation in a fixed cell, 3 runs (5 atoms, 7×7×7 k-mesh, 1 step): 8 s each on 4 vCPUs (AMD EPYC), summing to 24 s.", "r²SCAN+rVV10 single point with band energies, 3 runs (5 atoms, 5×5×5 k-mesh, bands at 14 k-points): 6 to 7 s each on 4 vCPUs (AMD EPYC), summing to 20 s.", "Together these used 2.9 vCPU-minutes."]}}